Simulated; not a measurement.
{"formula": "RbCrP2Se4S3", "space_group": "C2", "property": "altermagnetism and spin splitting", "method": {"name": "r²SCAN+rVV10", "program": "dft", "known_error": "Its classing of a given order agreed with a second analysis for all 137 antiferromagnets in our tests, so it is as sure as the calculated order and structure."}, "notes": ["These values belong to the calculated collinear order, which may well not be the real one, and another order would have others.", "The remaining notes are on the crystal's structure and ground state.", "Without a U, the gap in r²SCAN+rVV10 of a compound with moments on an open d shell can be several times too narrow.", "r²SCAN+rVV10 can choose the wrong magnetic order, or give one to a crystal that really has none."], "structure": {"cell": {"a": 8.859, "b": 9.838, "c": 6.584, "beta": 99.54}, "sites": [["Rb", "2a", 0, 0, 0], ["Cr", "2b", 0, 0.5749, 0.5], ["P", "4c", 0.1978, 0.2365, 0.5765], ["Se", "4c", 0.1548, 0.6034, 0.2117], ["Se", "4c", 0.1852, 0.7508, 0.6896], ["S", "2b", 0, 0.1088, 0.5], ["S", "4c", 0.148, 0.4073, 0.7211]], "relaxed_in": "r²SCAN+rVV10", "starting_structure": "a calculated one from the Open Quantum Materials Database"}, "values": {"is_altermagnet": false, "largest_spin_moment_within_a_sphere_μB": 2.77}, "ground_state": {"method": "r²SCAN+rVV10", "program": "dft", "energy_above_hull_meV_per_atom": 3, "magnetic_order": "antiferromagnetic"}, "notes_on_the_results": {"notes": ["In the calculated order, spins are opposed in all of the Cr–Cr pairs at 6.58 Å and in all at 6.62 Å. The real crystal's pattern can be another.", "It isn't an altermagnet, since a translation takes one spin's atoms to the other's, which makes the two spins' bands the same at every k-point. None of the orders that were searched is one."]}}